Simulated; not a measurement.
{"formula": "ZnAs", "space_group": "Pbca", "property": "Seebeck coefficient against doping and temperature", "of": {"carriers": "holes"}, "method": {"name": "Boltzmann equation at a constant relaxation time, on r²SCAN's bands with spin–orbit coupling", "program": "The DFT code and BoltzTraP2 26.3.1", "known_error": "In our tests on 18 doped crystals with gaps under 1 eV in r²SCAN, it missed 76 measured coefficients by 24 μV/K in the median, and nine in ten by under 100."}, "notes": ["BoltzTraP2 interpolated the bands from 518 k-points that symmetry leaves distinct, and misses further points near the edges by about 3 meV.", "Each mass is that of one parabolic band with as many holes and the same conductivity or Seebeck coefficient. Those are of the holes alone, and count the undoped crystal's own among them.", "The values without an axis are for grains of all orientations side by side.", "While one sign of carrier conducts, the coefficient depends on how the relaxation time changes with energy, and not on its length. The second set of values has scattering in proportion to the density of states, which in doped crystals missed measurements by more, nearly always falling short, and sometimes had the wrong sign.", "Doping only moves the Fermi level in the static crystal's bands, which is crude at 10²¹ per cm³. Phonon drag and polarons are left out, and whether the crystal can be so doped or so heated isn't calculated."], "caution": "Some of these results are doubtful; see the notes after them.", "values": {"net_doping_per_cm3": [1e+18, 1e+19, 1e+20, 1e+21], "seebeck_coefficient_microvolt_per_K": {"300 K": [413, 222, 77, null], "600 K": [482, 312, 138, 44], "900 K": [17, 330, 184, 72]}, "seebeck_coefficient_with_scattering_by_density_of_states_microvolt_per_K": {"300 K": [360, 174, 45, null], "600 K": [438, 258, 91, -12], "900 K": [153, 289, 127, -5]}, "seebeck_coefficient_by_axis_microvolt_per_K": {"a": {"300 K": [409, 219, 81, null], "600 K": [478, 315, 143, 41], "900 K": [-41, 327, 189, 69]}, "b": {"300 K": [430, 238, 85, null], "600 K": [478, 328, 149, 63], "900 K": [-124, 323, 200, 100]}, "c": {"300 K": [411, 219, 72, null], "600 K": [485, 305, 130, 35], "900 K": [153, 336, 173, 56]}}, "conductivity_over_relaxation_time_1e18_per_ohm_m_s": {"300 K": [0.089, 0.87, 7.8, null], "600 K": [0.083, 0.8, 7.4, 49], "900 K": [0.29, 0.78, 7.0, 48]}, "conductivity_over_relaxation_time_by_axis_1e18_per_ohm_m_s": {"a": {"300 K": [0.077, 0.75, 6.7, null], "600 K": [0.072, 0.69, 6.5, 47], "900 K": [0.28, 0.69, 6.2, 45]}, "b": {"300 K": [0.044, 0.44, 4.7, null], "600 K": [0.047, 0.46, 4.6, 39], "900 K": [0.23, 0.49, 4.5, 39]}, "c": {"300 K": [0.15, 1.4, 12, null], "600 K": [0.13, 1.3, 11, 62], "900 K": [0.35, 1.2, 10, 59]}}, "undoped_seebeck_coefficient_microvolt_per_K": {"300 K": -277, "600 K": -167, "900 K": -125}, "undoped_seebeck_coefficient_with_scattering_by_density_of_states_microvolt_per_K": {"300 K": 42, "600 K": 43, "900 K": 43}, "undoped_seebeck_coefficient_by_axis_microvolt_per_K": {"a": {"300 K": -382, "600 K": -245, "900 K": -181}, "b": {"300 K": -637, "600 K": -356, "900 K": -256}, "c": {"300 K": 28, "600 K": 31, "900 K": 23}}, "undoped_conductivity_over_relaxation_time_1e18_per_ohm_m_s": {"300 K": 2.1e-05, "600 K": 0.022, "900 K": 0.29}, "undoped_conductivity_over_relaxation_time_by_axis_1e18_per_ohm_m_s": {"a": {"300 K": 2.1e-05, "600 K": 0.022, "900 K": 0.29}, "b": {"300 K": 1.6e-05, "600 K": 0.019, "900 K": 0.25}, "c": {"300 K": 2.6e-05, "600 K": 0.026, "900 K": 0.33}}, "undoped_carriers_of_each_sign_per_cm3": {"300 K": 94000000000000.0, "600 K": 1.1e+17, "900 K": 1.6e+18}, "fermi_level_below_the_valence_band_top_eV": {"300 K": [-0.06, 0.01, 0.13, null], "600 K": [-0.18, -0.05, 0.11, 0.49], "900 K": [-0.26, -0.13, 0.08, 0.46]}, "conductivity_mass_in_electron_masses": {"300 K": [0.32, 0.32, 0.36, null], "600 K": [0.35, 0.35, 0.38, 0.57], "900 K": [0.38, 0.38, 0.4, 0.59]}, "seebeck_mass_in_electron_masses": {"300 K": [0.54, 0.54, 0.57, null], "600 K": [0.56, 0.56, 0.58, 0.75], "900 K": [0.58, 0.58, 0.6, 0.83]}, "highest_power_factor_over_relaxation_time_1e10_W_per_m_K2_s": {"300 K": 5.2, "600 K": 14, "900 K": 25}, "doping_at_that_power_factor_per_cm3": {"300 K": 3e+19, "600 K": 1e+20, "900 K": 1e+21}, "seebeck_coefficient_at_that_power_factor_microvolt_per_K": {"300 K": 135, "600 K": 135, "900 K": 72}, "with_a_coefficient_of_at_least_100_microvolt_per_K": {"highest_power_factor_over_relaxation_time_1e10_W_per_m_K2_s": {"900 K": 25}, "doping_at_that_power_factor_per_cm3": {"900 K": 2e+20}, "seebeck_coefficient_at_that_power_factor_microvolt_per_K": {"900 K": 138}}, "gap_of_these_bands_eV": 0.61}, "structure": {"cell": {"a": 5.676, "b": 7.24, "c": 7.563}, "sites": [["Zn", "8c", 0.0361, 0.1149, 0.1333], ["As", "8c", 0.1367, 0.5738, 0.8991]], "relaxed_in": "r²SCAN", "starting_structure": "a measured one from the Crystallography Open Database"}, "ground_state": {"method": "r²SCAN", "program": "dft", "energy_above_hull_meV_per_atom": 23, "magnetic_order": "none"}, "notes_on_the_results": {"notes": ["The undoped crystal's own electrons and holes change the coefficient by 10 μV/K or more up to 10¹⁸ per cm³ at 600 K and up to 10¹⁹ at 900 K, and the second set's often at heavier doping and lower temperature too. Those values hang on the gap, and on giving electrons and holes the same relaxation time. r²SCAN usually makes a gap too narrow. HSE06 gives these bands a gap of 0.90 eV.", "The bands have a gap of 0.61 eV, against a gap of 0.62 eV without spin–orbit coupling.", "Within 0.3 eV of their top, the valence bands have maxima at a point near k = (0.44, 0, 0) (2 valleys). Here k is in the reciprocal axes of the conventional cell. Valleys with a barrier of under 15 meV between them count as one.", "The undoped values hang on the gap, and the coefficient above all on the assumption that electrons and holes have the same relaxation time. At 300, 600 and 900 K the two sets disagree even in its sign, so the bands alone don't settle it. At 300 K they hold only for a perfect crystal, since a real one's defects can outnumber so few carriers. At 300 K the coefficient can be tens of μV/K off, since the sums count no state over 18 kT from the Fermi level.", "A null Seebeck coefficient at one doping is where the Fermi level would lie over 0.5 eV beyond the gap, which wasn't calculated.", "The highest power factor is sought among the dopings of 10¹⁷ to 10²¹ per cm³ that give the coefficient the carriers' own sign, and leave the Fermi level within 0.5 eV of the gap. At 900 K it is still rising at one of those limits. At 900 K its coefficient is under 100 μV/K in size, so the carriers' own conduction of heat would leave a poor thermoelectric.", "The remaining notes are on the crystal's structure and ground state.", "At its size, the gap in r²SCAN is typically 20 to 40% too narrow, by our tests, and can be under half the real one."]}, "run_times": {"this_property": ["r²SCAN+SOC single point with band energies, 5 runs (16 atoms, 72 k-points): from 27 s (bands at 30 k-points) to 78 s (bands at 128 k-points) on 16 vCPUs (AMD EPYC), summing to 5.2 min.", "BoltzTraP2, band interpolation and Boltzmann transport (16 atoms, 9 bands, 518 irreducible k-points): 11 s on 4 vCPUs (AMD EPYC).", "BoltzTraP2, band interpolation and search for valleys (16 atoms, 9 bands, 518 irreducible k-points): 9 s on 4 vCPUs (AMD EPYC).", "Together these used 85 vCPU-minutes."]}}